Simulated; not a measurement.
{"formula": "La3Fe7Al2", "space_group": "R-3m", "property": "plasma frequency and Fermi velocity", "method": {"name": "r²SCAN", "program": "The DFT code and BoltzTraP2 26.3.1", "known_error": "In our tests on 28 metals, its plasma frequencies missed the measured ones by 13% in the median and were mostly too high, most of all in the magnets Fe and FeSn, at 1.7 and 2.6 times the measured."}, "notes": ["BoltzTraP2 interpolated the bands from 420 irreducible k-points. The sums over the Fermi surface are at 300 K, without spin–orbit coupling. The plasma frequency is Drude's, unscreened. All electrons are taken to have one mean free path λ, which isn't calculated. Correlations that make electrons heavier are left out.", "These are the figures of the magnetic order that is given, and can change much with that order.", "The remaining notes are on the crystal's structure and ground state.", "r²SCAN puts the magnetic metals Cr, Fe and Co too low in energy beside many of their compounds, so one that has been made can seem unstable, most of all where that element is among its competing phases.", "r²SCAN can give a metal moments that are too large, or that the real one lacks, and can choose the wrong order."], "caution": "The crystal's structure or ground state is in some doubt; see the notes after the results.", "values": {"plasma_frequency_eV": 1.63, "rms_fermi_velocity_1e5_m_per_s": 1.59, "resistivity_times_mean_free_path_1e-16_ohm_m2": 32.4, "lowest_plasma_frequency_eV": 1.6, "highest_plasma_frequency_eV": 1.7, "resistivity_times_mean_free_path_along_best_axis_1e-16_ohm_m2": 30.6, "resistivity_times_mean_free_path_along_worst_axis_1e-16_ohm_m2": 33.3}, "structure": {"cell": {"a": 5.359, "c": 25.425}, "sites": [["La", "3a", 0, 0, 0], ["La", "6c", 0, 0, 0.1406], ["Fe", "3b", 0, 0, 0.5], ["Fe", "18h", 0.156, 0.844, 0.4145], ["Al", "6c", 0, 0, 0.3295]], "relaxed_in": "r²SCAN", "starting_structure": "a guess, made by putting other elements into a structure that a learned potential had relaxed, and scaling its cell"}, "ground_state": {"method": "r²SCAN", "program": "dft", "energy_above_hull_meV_per_atom": 175, "magnetic_order": "antiferromagnetic"}, "notes_on_the_results": {"notes": ["The plasma frequency is 1.60 eV in the ab plane and 1.70 along c, with a root mean square of 1.63. On their own k-mesh, these sums have 0.71 states per eV and atom at the Fermi level.", "The resistivity times λ is 33.3 × 10⁻¹⁶ Ω m² in the ab plane and 30.6 along c, with a harmonic mean of 32.4.", "The remaining notes are on the crystal's structure and ground state.", "The crystal's relaxation moved far from the starting structure."]}, "run_times": {"this_property": ["r²SCAN single point with band energies, 11 runs (24 atoms, 256 k-points, spin-polarised): from 43 s (bands at 24 k-points) to 2.4 min (bands at 160 k-points) on 16 vCPUs (AMD EPYC), summing to 21 min.", "BoltzTraP2, band interpolation and Boltzmann transport, 4 runs (24 atoms, 26 bands): from 4 s (24 irreducible k-points) to 6 s (420 irreducible k-points) on 4 vCPUs (AMD EPYC), summing to 18 s.", "Together these used 5.7 vCPU-hours."]}}